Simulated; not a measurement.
{"material": "amorphous Ge₂₆Te₅₀Se₂₄", "nominal_atomic_percent": {"Ge": 26.0, "Se": 24.0, "Te": 50.0}, "how_its_cells_were_made": "A learned potential (a NEP) cooled 6 melts of about 100 atoms (starting temperature 1200 K) at 0.7 K/ps, under 0.3 GPa, and another, PET-MAD, annealed them. VASP, in r²SCAN+rVV10 without spin, then relaxed each glass's atoms and volume at 0 K. The melts were cooled under a load, which was chosen to bring six trial glasses near their measured densities. So fast a quench leaves more disorder than a real glass has, and the composition may really crystallise or unmix.", "cell": "Number 6 of 6. One cell's values scatter about the glass's.", "atoms_in_the_cell": {"Ge": 26, "Se": 24, "Te": 50}, "structure": {"method": "A learned potential's quench, last relaxed in r²SCAN+rVV10 by our DFT code.", "cubic_cell_side_angstrom": 14.988, "positions_angstrom": {"Ge": [[6.56, 7.63, 7.12], [13.78, 13.25, 2.85], [10.25, 4.61, 3.31], [0.05, 13.75, 10.22], [2.89, 7.76, 4.23], [10.74, 10.65, 2.04], [10.64, 12.63, 4.47], [2.33, 14.83, 4.78], [0.99, 2.35, 10.39], [4.45, 9.43, 0.31], [14.0, 4.99, 8.84], [12.3, 7.32, 13.74], [13.7, 10.76, 14.65], [1.93, 5.74, 10.85], [4.44, 8.42, 11.26], [8.71, 3.08, 10.81], [10.11, 10.04, 13.13], [2.39, 0.87, 1.11], [5.87, 11.1, 6.45], [10.82, 3.91, 7.11], [9.45, 2.94, 14.51], [14.62, 7.42, 6.17], [1.85, 3.94, 3.9], [7.48, 6.5, 10.0], [5.19, 8.72, 3.89], [7.69, 3.05, 5.01]], "Se": [[14.36, 8.57, 13.96], [9.27, 5.36, 11.09], [8.65, 11.26, 11.7], [7.09, 7.53, 4.82], [10.59, 10.29, 4.53], [10.12, 2.04, 12.41], [8.37, 8.23, 8.59], [10.27, 13.15, 2.2], [5.57, 11.09, 4.09], [1.85, 0.28, 9.68], [5.72, 7.94, 1.66], [2.59, 3.86, 9.53], [13.79, 2.7, 9.46], [11.6, 11.71, 13.96], [0.65, 5.48, 7.19], [14.55, 6.23, 10.79], [9.16, 5.01, 5.76], [6.28, 7.1, 11.95], [4.74, 9.13, 7.26], [0.11, 5.32, 2.83], [2.61, 10.27, 1.54], [2.9, 7.54, 9.67], [12.81, 13.59, 4.98], [11.81, 5.75, 8.32]], "Te": [[1.39, 9.28, 5.76], [13.97, 14.24, 12.54], [0.52, 12.61, 14.1], [8.6, 8.9, 14.91], [11.77, 3.57, 0.56], [3.02, 3.51, 1.65], [0.85, 2.73, 13.04], [8.34, 11.32, 7.37], [1.63, 7.84, 1.94], [6.16, 2.63, 11.23], [11.76, 12.02, 9.11], [6.63, 0.13, 12.25], [2.28, 13.1, 6.78], [0.9, 11.32, 9.87], [4.41, 2.1, 6.62], [8.46, 1.06, 1.06], [7.9, 4.99, 14.53], [2.95, 8.31, 13.41], [7.09, 1.76, 7.28], [4.75, 0.63, 4.26], [13.24, 6.47, 4.2], [8.84, 13.68, 6.03], [12.97, 14.45, 8.75], [13.6, 10.65, 2.29], [4.98, 10.81, 10.44], [0.98, 2.01, 5.46], [10.0, 1.83, 3.93], [1.38, 13.21, 2.96], [13.93, 11.08, 7.37], [5.85, 1.54, 0.06], [12.22, 2.34, 5.63], [12.89, 4.77, 13.33], [7.81, 14.21, 9.86], [6.05, 10.97, 13.88], [6.02, 5.33, 8.23], [9.96, 2.03, 8.72], [2.39, 5.36, 13.39], [11.22, 8.33, 11.59], [3.59, 5.44, 5.18], [7.19, 12.42, 0.92], [4.86, 13.25, 7.56], [4.93, 14.13, 1.24], [2.94, 0.97, 13.38], [10.87, 7.52, 0.9], [14.88, 1.77, 1.41], [12.8, 14.95, 1.14], [7.72, 4.94, 2.3], [12.82, 8.55, 7.66], [10.04, 13.37, 11.24], [2.91, 11.86, 11.95]]}}, "density": {"method": "The volume that VASP's r²SCAN+rVV10 gave after the learned potential's quench.", "known_error": "It was about 4% under the measured density in 32 chalcogenide glasses and films.", "g_per_cm3": 5.01}, "thermal_conductivity": {"method": "Calculated by the harmonic theory of Allen and Feldman, in r²SCAN+rVV10 without spin, by our plane-wave PAW DFT code. That relaxed the cell's atoms again at its volume, to 0.003 eV/Å, and found its force constants by perturbation theory, at 300 eV and Γ. They were interpolated to 4×4×4 wavevectors, with the long-ranged forces of the Born charges. A mode's diffusivity sums its couplings to the others by the heat flux, and we gave that sum's delta function a Gaussian's standard deviation of 0.31 meV, which is four spacings of the lower half of the modes. The modes have Bose–Einstein statistics, and the structure is frozen at every temperature. Anharmonicity, the long free paths of sound waves, any electrons' heat and a film's interfaces are left out.", "known_error": "It usually reads low, and it failed its check on changes. For about 35 chalcogenide glasses and films at room temperature, it gave a median of about 0.75 of the measured value, and 0.6 to 1.15 for eight in ten. Most bulk selenides read about 0.7, as did Ge₂Sb₂Te₅, the best-measured film, while one laboratory's films and two Te-rich glasses mostly read high. It followed the changes among bulk Ge–Ga–Se glasses, but among like tellurides it did worse than assuming none. Other temperatures are unchecked, and many such glasses soften or crystallise below 600 K.", "at_300_k_w_per_m_k": 0.13, "along_x_y_and_z_at_300_k_w_per_m_k": [0.117, 0.136, 0.137], "by_temperature_w_per_m_k": {"100 K": 0.122, "150 K": 0.127, "200 K": 0.129, "250 K": 0.13, "300 K": 0.13, "400 K": 0.131, "500 K": 0.131, "600 K": 0.131}}, "dielectric_response": {"method": "Perturbation theory in r²SCAN+rVV10 by our DFT code, on one shifted k-point, with the ions' part from the harmonic modes at Γ. One soft mode can dominate that part in a cell.", "known_error": "These weren't checked against measurements, and defect levels in a quenched cell's gap can inflate them. In 99 chalcogenide cells the electronic constant was a median 6% above that of a method in VASP, and the static one 9%. In this cell, the program warned that the k-points may be too few for this response.", "electronic_dielectric_constant": 11.6, "static_dielectric_constant": 17.7, "mean_born_charges_e": {"Ge": 2.28, "Se": -1.64, "Te": -0.4}}, "run_times": ["r²SCAN+rVV10 relaxation, perturbation theory with a field and Allen–Feldman sums in our DFT code (100 atoms): 2,796 s on 16 vCPUs (AMD EPYC)."]}